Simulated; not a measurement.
{"property": "binding of a point defect to a dislocation", "host": "SiC", "host_structure": "4H", "dislocation": "basal 90° Shockley partial", "burgers_vector": "1/3⟨1-100⟩, 1.78 Å long", "line": "⟨11-20⟩", "glide_plane": "(0001)", "core": "Si core", "form": "glide set, with the double-period reconstruction", "defect": "interstitial H", "series": ["Interstitials at the basal 90° Shockley partial (Si core; double period) in 4H-SiC, by defect", "Interstitial H at the dislocations of 4H-SiC, by dislocation"], "definition": "The defect's energy in the perfect crystal less that at its best place found at the core, each over the same cell without it, so that a positive value means attraction. The defect is defined by the atoms added and removed, and may take any shape. The main value has the Fermi level at the middle of each method's own gap, and on each side the charge that HSE06 makes stable there, among those found. The cores' own bands keep their filling.", "cell": "A periodic cell of 896 atoms, 12.3 Å long along the line, has two straight dislocations of opposite sign, joined by a ribbon of single Shockley stacking fault. Each lies 19 Å from the nearest other, and the cell was strained to cancel its mean stress, except along the line. The two cores are chemically unlike. One dislocation takes the defect.", "method": "Plane-wave PAW DFT in our DFT code, at 0 K, with no vibrations or spin–orbit coupling. Every run has a cutoff of 330 eV (the middle of its fade, and below the program's default for many elements) and Gaussian smearing of 0.01 eV. r²SCAN relaxed the structures, at its own lattice. The values in HSE06 and a dielectric-dependent r²SCAN hybrid (15.1% exact exchange, which is 1/ε∞ in r²SCAN) are single points on those. Each supercell's energy follows our DFT code's search for lower electronic states, magnetic ones included. The reference is a perfect supercell of 896 atoms with the same length along the line. Forces are under 0.02 eV/Å, at the k-point (¼, ¼, ¼). Charged cells have Kumagai and Oba's correction, with r²SCAN's static permittivity (a mean of 10.0), and the two cells are aligned by the potential at the atoms farthest from the cores. A charge counts only where our own test finds its carriers bound to the defect, and not spread through the cell or along a core. A carrier that only a hybrid's own relaxation would trap is missed.", "search": "At the core the learned potential PET-MAD made 96 relaxations, from unlike hollows and other places and from random leaps. At each charge of the main search another learned potential relaxed 76 starts. DFT relaxed 24 structures: the lowest of those, and at other charges its own lowest and some with a bond opened. The perfect crystal was searched likewise, with 18 in DFT.", "known_errors": "This kind of calculation missed its small check against measurements. In Si, r²SCAN binds neutral O 44% and neutral B 90% more strongly than measured, and neutral Au 53% more weakly, though measurements average over sites. A weaker check of sites, mostly against images of nitride alloys, passed with 9 of 10: in eight cases in GaN, AlN and diamond (four from one experiment) r²SCAN puts the solute on the observed side of the core, as its size alone would, and in GaN it picks the dislocation that gathers more Al, but not the one that gathers more Mg. Binding energies in other hosts, and the charge levels, are unchecked. In 15 repeats, a cell with 1.8 times the atoms changed r²SCAN's binding by 0.025 eV (3%) on average, and by up to 0.08 eV (20%) for a charged dopant in GaAs. In 5, a longer line changed it by 0.016 eV (1%) on average. In 29 random cases, two searches from different seeds, one twice as wide and neither with exchanges of atoms, gave main values within 0.05 eV in 25. For a vacancy and an interstitial in SiC they differed by 0.6 and 0.7 eV (19 and 66%). In 6 cases the energy at some charge differed by over 0.1 eV, so the other charges and the levels are less sure. On 67 bindings in 14 semiconductors, r²SCAN in VASP differed by 0.024 eV (2%) on average, and at most by 0.18 eV (43%), for Cu in InP. That leaves out five in which VASP ended in another spin state, and those in which it gave no value. In 58 tests of r²SCAN, PBEsol and RPBE on small cells, these settings gave forces within 0.5% of those at 600 eV with the default cores.", "charge": {"at_the_core": 1, "in_the_perfect_crystal": 1}, "binding_energy_eV": {"r²SCAN": 1.49, "HSE06": 1.39, "dielectric-dependent r²SCAN hybrid": 1.51}, "agreement": "All find attraction. They span 0.12 eV, or 8% of their mean size.", "by_charge": {"+3": {"r²SCAN at the core": "2 Si at 1.49–1.58 Å, 0.0 μB, but not stable while the clean core is neutral, so the core itself may hold these carriers", "r²SCAN in the perfect crystal": "leaves holes in a band"}, "+2": {"r²SCAN at the core": "2 Si at 1.49–1.58 Å, 1.0 μB, but not stable while the clean core is neutral, so the core itself may hold these carriers", "r²SCAN in the perfect crystal": "not calculated"}, "+1": {"r²SCAN at the core": "2 Si at 1.49–1.58 Å, 0.0 μB", "r²SCAN in the perfect crystal": "1 C at 1.11 Å, 0.0 μB", "binding_eV": {"r²SCAN": 1.49, "HSE06": 1.39}}, "0": {"r²SCAN at the core": "1 Si at 1.44 Å, 1.0 μB", "r²SCAN in the perfect crystal": "3 Si + 6 C at 1.89–2.26 Å, 1.0 μB", "binding_eV": {"r²SCAN": 1.5}}, "−1": {"r²SCAN at the core": "3 Si at 1.70–2.10 Å, 0.0 μB", "r²SCAN in the perfect crystal": "4 Si at 1.78–1.81 Å, 0.0 μB", "binding_eV": {"r²SCAN": 0.74, "HSE06": 0.75}}, "−3": {"r²SCAN at the core": "leaves electrons in a band", "r²SCAN in the perfect crystal": "leaves electrons in a band"}}, "charge_levels": {"about": "Transitions between the charges that count, in eV above the perfect crystal's valence edge, so with no shallow, hydrogen-like ones. HSE06 has only the charges that r²SCAN makes stable in or near its gap, at the core or in the crystal. The core's are given only within the window in which the clean core stays neutral, as judged by the clean array's bands and by opening a bond to trap two carriers.", "r²SCAN": {"crystal's_gap": 2.61, "in_the_perfect_crystal": {"+1/−1": 1.35}, "window": [0.48, 2.4], "at_the_core": {"+1/−1": 1.72}, "binding_eV_with_the_Fermi_level_at_the_window's_ends": [1.49, 0.74]}, "HSE06": {"crystal's_gap": 3.14, "in_the_perfect_crystal": {"+1/−1": 1.77}, "window": [0.6, 2.91], "at_the_core": {"+1/−1": 2.09}, "binding_eV_with_the_Fermi_level_at_the_window's_ends": [1.39, 0.75]}}, "by_place": {"about": "r²SCAN's binding at each unlike place that it relaxed, with the charge +1 there and in the perfect crystal.", "columns": ["x from the core's middle (Å)", "y", "the clean site's volume (% over the crystal's)", "nearest atoms", "binding (eV)"], "rows": [[1.3, 0.4, 3.5, "2 Si at 1.49–1.58 Å", 1.49], [-1.2, 0.3, 3.8, "2 Si at 1.49–1.58 Å", 1.38], [1.2, -2.1, 7.4, "1 C at 1.12 Å", 1.22], [-1.6, -2.2, 5.8, "1 C at 1.12 Å", 1.0]]}, "structures_in_r²SCAN": {"about": "Of the main states. Atoms are given in Å from the guest, with z along the line, and at the core y normal to (0001). The crystal's nearest neighbours are 1.89 Å apart. An interstitial's clean site is the six nearest atoms of the clean cell. A Löwdin charge depends on its basis, and suits only a comparison of the two places.", "clean_core": {"period_ang": 6.16, "in_6.16_ang_of_line": {"rings_of_3_4_5_or_7_atoms": {"5": 4, "7": 8}, "atoms_without_their_four_usual_neighbours": {"Si bonded to 3 C and 1 Si": 4}}, "shortest_and_longest_bonds_ang": {"Si–C": [1.83, 2.04], "Si–Si": [2.33, 2.33]}, "least_and_greatest_bond_angle_deg": [94, 134]}, "at_the_core": {"ang_from_the_core's_middle": 1.3, "side": "level with its middle", "clean_site's_Voronoi_volume_percent_over_the_crystal's": 3.5, "electron's_potential_energy_at_the_clean_site_over_the_far_atoms'_eV": 0.17, "nearest_atoms": "2 Si at 1.49–1.58 Å", "host_atoms_that_moved_over_0.3_bonds": 0, "Lowdin_charge_e": -0.13, "moment_added_to_the_cell_muB": 0.0, "charge_correction_eV": 0.07, "atoms": ["H 0.00 0.00 0.00", "Si 1.44 0.29 0.24", "Si -1.16 0.30 -1.03", "C -1.93 -0.50 0.45", "C 2.04 -0.50 -1.28", "C 1.37 2.11 0.31", "C 1.94 -0.49 1.81", "C -0.62 -0.51 -2.59", "C -1.25 2.10 -1.17", "Si -1.62 0.27 2.20", "Si -1.40 -2.34 0.35", "C 0.57 -2.88 0.30", "Si 1.16 0.14 -2.78", "Si 0.51 2.72 -1.23", "C -1.26 2.08 1.91", "Si 1.64 -2.38 -1.23", "Si 0.49 2.68 1.87"]}, "in_the_perfect_crystal": {"nearest_atoms": "1 C at 1.11 Å", "host_atoms_that_moved_over_0.3_bonds": 0, "Lowdin_charge_e": 0.27, "moment_added_to_the_cell_muB": 0.0, "charge_correction_eV": 0.07, "atoms": ["H 0.00 0.00 0.00", "C 1.11 0.10 0.00", "Si 0.25 0.82 -1.66", "Si 0.25 0.82 1.67", "C -1.51 0.15 -1.54", "C -1.51 0.15 1.55", "Si 1.17 -1.84 0.00", "Si -2.42 0.78 0.00", "Si -1.52 -1.76 -1.54", "Si -1.52 -1.76 1.55", "C 0.26 -2.39 -1.54", "C 0.26 -2.39 1.54", "Si 2.94 0.79 0.00", "C 0.26 2.67 -1.54", "C 0.26 2.67 1.55", "C 1.16 0.14 -3.11", "C 1.16 0.14 3.11", "Si -0.64 3.29 0.00", "C -2.40 -2.38 0.00"]}}, "run_times": ["r²SCAN relaxation of the host alone in the dipole's cell, with a search for lower electronic states, in our DFT code (896 atoms): 516 s on 32 vCPUs (AMD EPYC).", "a search of a defect's sites and shapes, with the learned potential PET-MAD, 2 runs (896 atoms): 767 to 956 s each on 16 vCPUs (AMD EPYC).", "r²SCAN relaxation of the defect in the dipole's cell, with a search for lower electronic states, in our DFT code, 24 runs (897 atoms): 610 to 2,944 s each on 32 vCPUs (AMD EPYC, Intel Xeon).", "relaxations with a learned potential, and not DFT, 11 runs (897 atoms): 14 to 47 s each on one shared H100.", "r²SCAN relaxation of the host after the guest has left, in the dipole's cell, with a search for lower electronic states, in our DFT code, 2 runs (896 atoms): 752 to 840 s each on 32 vCPUs (AMD EPYC).", "HSE06 single point of the defect in the dipole's cell, with a search for lower electronic states, in our DFT code, 2 runs (897 atoms): 61 to 62 s each on one H100.", "HSE06 single point of the host alone in the dipole's cell, with a search for lower electronic states, in our DFT code (896 atoms): 58 s on one H200.", "HSE06 single point of the defect in the dipole's cell, with a search for lower electronic states, in our DFT code, 2 runs (897 atoms): 61 to 63 s each on one H200.", "r²SCAN relaxation of carriers that the clean core traps, in the dipole's cell, with a search for lower electronic states, in our DFT code, 2 runs (896 atoms): 600 to 648 s each on 32 vCPUs (AMD EPYC).", "HSE06 single point of carriers that the clean core traps, in the dipole's cell, with a search for lower electronic states, in our DFT code (896 atoms): 62 s on one H200.", "dielectric-dependent r²SCAN hybrid single point of the defect in the dipole's cell, with a search for lower electronic states, in our DFT code (897 atoms): 94 s on one H100.", "dielectric-dependent r²SCAN hybrid single point of the host alone in the dipole's cell, with a search for lower electronic states, in our DFT code (896 atoms): 86 s on one H100.", "r²SCAN relaxation of the host alone in the perfect supercell, with a search for lower electronic states, in our DFT code (896 atoms): 455 s on 32 vCPUs (AMD EPYC).", "r²SCAN relaxation of the defect in the perfect supercell, with a search for lower electronic states, in our DFT code, 18 runs (897 atoms): 597 to 2,371 s each on 32 vCPUs (AMD EPYC, Intel Xeon).", "HSE06 single point of the defect in the perfect supercell, with a search for lower electronic states, in our DFT code, 2 runs (897 atoms): 56 to 58 s each on one H200.", "HSE06 single point of the host alone in the perfect supercell, with a search for lower electronic states, in our DFT code (896 atoms): 61 s on one H200.", "dielectric-dependent r²SCAN hybrid single point of the defect in the perfect supercell, with a search for lower electronic states, in our DFT code (897 atoms): 80 s on one H200.", "dielectric-dependent r²SCAN hybrid single point of the host alone in the perfect supercell, with a search for lower electronic states, in our DFT code (896 atoms): 88 s on one H100."]}